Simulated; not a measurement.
{"material": "amorphous SiO₂/largely crystalline HfO₂ with an oxide layer of 75% Pa and 25% Eu", "family": "dipole layers between amorphous silica and largely crystalline hafnia", "design": {"dopant": "Pa", "codopant": "Eu", "share": 25}, "added_cations_1e14_per_cm2": {"Eu": 1.81, "Pa": 5.44}, "method": "Learned potentials made this structure. NEP89 quenched the two films, and PET-MAD relaxed them, and then, with every mass set to 25 u, melted the middle of the stack at 5000 K, held it at 3200 K for 4.5 ps, cooled it to 1400 K in 9 ps and then to 100 K, and relaxed it. r²SCAN in VASP at 420 eV (PAW, Γ point, dipole correction) then relaxed it for up to 12 steps, towards 0.12 eV/Å. Atoms tagged 0 stayed where the potentials put them, and those tagged 2 moved as one body. A threshold shift is the vacuum step of a blank, which is the same stack with a layer of HfO₂, less this stack's. The learned potential is poor for open 4f shells, so it melted Y in place of Eu, and only the DFT relaxation tells the two apart. There Eu is trivalent, with its 4f electrons held in the core, so their levels are left out of the gap. Our DFT code has no PAW file of Eu, Gd or Yb with 4f in the core, so VASP calculated these cells. The undoped ones are our DFT code's.", "check_against_measurements": "This method missed its check: for six elements, differences between mean shifts were 0.32 V off, where 0.25 was allowed and predicting no change gives 0.44. That supports a large change's direction, and not its size. The other quantities are unchecked. No measured shift was compared for Eu. No measured shift was compared for Pa.", "limits": "There is no silicon channel, gate metal or fixed charge, and the layer was put at the interface by hand. The potentials have no explicit long-range electrostatics. PET-MAD's energies favour large dipoles more than r²SCAN's do, so it probably exaggerates differences between layers. The slab's free faces can set its gap. The melt's height is fixed by an assumed volume for each oxide, which the added thickness mostly repeats.", "note": "This is one small glass. Its step scatters from glass to glass by 0.6 to 1.2 V, depending on the layer, so only the mean of many is a prediction. A state's shares are of its weight inside VASP's PAW spheres, and another division would give other shares.", "zero_of_the_shifts": "The blank only adds HfO₂ to HfO₂, which should shift nothing, yet its vacuum step lies 0.26 ± 0.05 V from that of the stack with no layer, for an unknown cause. So the zero of these shifts is unsure by about that much, and those from the blank were mostly more negative than the measured ones.", "threshold_shift_of_all_cells_V": {"mean": -0.34, "standard_error": 0.055, "cells": 128, "mean_from_the_stack_with_no_layer": -0.075}, "r2SCAN": {"vacuum_step_hafnia_less_silica_eV": -0.116, "slab_gap_eV": 2.194, "highest_filled_state_shares": {"O": 0.93, "Si": 0.0, "Hf": 0.07, "Pa": 0.0, "Eu": 0.0}, "lowest_empty_state_shares": {"O": 0.01, "Si": 0.0, "Hf": 0.0, "Pa": 0.99, "Eu": 0.0}, "threshold_shift_V": -0.431, "largest_force_left_eV_per_angstrom": 0.109, "dopants": {"Eu": {"effective_coordination_number": 5.45, "oxygen_bond_angstrom": 2.312, "share_of_its_oxygens_on_Si": 0.2, "share_of_its_oxygens_on_Hf": 0.5}, "Pa": {"effective_coordination_number": 5.4, "oxygen_bond_angstrom": 2.183, "share_of_its_oxygens_on_Si": 0.37, "share_of_its_oxygens_on_Hf": 0.37}}, "Si_O_Si_bridges": 43, "oxygens_on_one_Si": 10, "O_O_bonds": 0}, "structure_from_the_learned_potentials": {"cell_angstrom": [10.5, 10.5, 30.0], "elements": "O O Si Si O O O O O Si O O O Si Si Si O O Si O Si O O Si O Si O Si O O O O O O O Si Si O Si O Si Si Si O O O Si Si O Si O O O O Si O O Si O O O O O O Si O O O O O Si O Hf O O O O Hf Hf Hf O O O O O Hf O Hf O Hf O O O O Hf Hf O O Hf O O O Hf Hf Hf O O O O Hf O O Hf O O Hf Hf O O O O O O O O Hf O Hf O O O O Hf O O O Hf Hf O Hf O O Hf O O O O O O Pa O Eu O Pa O O O O O Pa O Pa O O Eu O O Pa O Pa", "tags": "01011100010100111110101100111011011000000010000101000001101110110101001122121222111121212111222212121112122211222112112212211112111212212221121211111111111111111111111111", "positions_angstrom": [[4.548, 9.423, 6.389], [9.834, 3.415, 9.498], [1.286, 8.733, 8.998], [0.548, 2.383, 9.903], [0.342, 1.327, 11.129], [3.853, 1.937, 11.171], [8.358, 1.677, 8.559], [8.595, 7.397, 7.852], [8.01, 4.345, 7.664], [4.455, 5.629, 10.206], [7.079, 8.586, 5.899], [8.497, 4.096, 11.853], [4.397, 6.359, 8.776], [4.321, 5.8, 7.279], [5.623, 7.704, 12.268], [2.801, 8.793, 13.04], [8.731, 8.837, 10.051], [5.568, 3.189, 12.689], [9.394, 5.404, 11.723], [0.946, 1.65, 8.541], [9.327, 7.468, 9.336], [2.76, 8.645, 8.31], [5.955, 1.542, 9.781], [3.46, 2.076, 15.508], [8.089, 6.135, 5.673], [7.242, 4.876, 6.32], [7.057, 8.469, 12.014], [4.577, 2.427, 9.793], [4.263, 8.65, 12.304], [6.336, 0.711, 5.417], [5.415, 6.52, 11.153], [2.925, 5.698, 10.759], [6.229, 2.314, 7.456], [5.778, 6.991, 13.724], [3.047, 8.698, 14.658], [0.662, 1.818, 6.93], [0.393, 9.435, 6.323], [3.767, 2.085, 8.391], [6.037, 2.273, 5.859], [2.039, 2.406, 6.354], [8.977, 3.139, 8.128], [6.831, 1.205, 8.457], [0.662, 10.288, 11.642], [0.237, 0.528, 6.024], [6.647, 10.227, 7.836], [4.456, 2.57, 5.718], [3.451, 2.866, 6.974], [8.264, 9.508, 11.513], [1.895, 8.942, 5.882], [2.018, 4.502, 11.314], [9.952, 2.892, 6.845], [6.951, 3.549, 5.347], [3.434, 4.455, 7.256], [9.718, 8.455, 5.73], [8.378, 7.651, 6.265], [4.851, 4.049, 9.974], [1.779, 3.381, 10.208], [3.227, 8.516, 6.736], [9.362, 6.271, 13.128], [0.556, 5.027, 11.831], [1.87, 10.127, 12.746], [3.613, 6.975, 6.409], [2.296, 6.749, 17.18], [2.822, 3.874, 12.585], [6.135, 9.835, 6.339], [9.021, 6.244, 10.382], [0.512, 7.299, 9.175], [3.379, 0.564, 16.127], [0.296, 9.447, 7.936], [5.799, 5.492, 6.713], [4.019, 2.713, 12.607], [1.321, 9.528, 10.372], [1.516, 0.177, 23.123], [5.351, 8.931, 22.644], [6.728, 3.582, 20.941], [0.148, 0.181, 24.596], [9.113, 4.881, 20.195], [9.353, 1.926, 24.223], [1.515, 7.177, 23.122], [9.353, 8.925, 24.226], [2.379, 5.554, 19.607], [9.252, 1.809, 13.805], [7.562, 4.382, 14.658], [0.122, 7.024, 18.991], [5.396, 7.18, 24.602], [5.477, 8.675, 20.473], [8.208, 0.176, 24.651], [0.418, 5.505, 20.497], [2.628, 1.927, 22.839], [8.307, 3.347, 19.314], [9.186, 1.609, 19.574], [6.272, 9.186, 18.742], [0.148, 7.18, 24.596], [8.208, 3.677, 24.65], [4.1, 8.925, 24.227], [6.764, 7.177, 23.128], [1.73, 1.89, 18.34], [0.1, 5.433, 22.639], [0.486, 2.646, 16.871], [7.876, 1.927, 22.84], [1.271, 0.049, 20.96], [6.404, 0.2, 20.866], [5.871, 5.378, 20.1], [1.515, 3.677, 23.122], [2.717, 7.44, 19.052], [8.207, 7.176, 24.653], [5.396, 0.179, 24.6], [7.877, 5.428, 22.839], [3.711, 8.79, 17.43], [2.476, 3.539, 19.436], [7.878, 8.926, 22.84], [5.396, 3.679, 24.602], [4.1, 5.426, 24.228], [9.795, 9.592, 12.218], [0.172, 0.672, 16.307], [4.101, 1.926, 24.229], [2.591, 0.324, 19.474], [6.875, 4.742, 18.496], [0.101, 8.931, 22.639], [5.35, 5.432, 22.645], [3.547, 9.109, 20.18], [0.148, 3.678, 24.594], [2.955, 3.678, 24.65], [4.694, 2.872, 16.248], [7.657, 0.115, 17.212], [5.314, 2.065, 20.391], [6.944, 1.733, 15.095], [6.765, 0.176, 23.128], [3.284, 1.927, 20.501], [1.285, 3.717, 20.977], [1.359, 7.337, 21.041], [2.956, 0.176, 24.651], [0.203, 6.117, 17.211], [0.1, 1.932, 22.637], [2.629, 8.927, 22.836], [8.873, 9.216, 19.991], [9.352, 5.427, 24.224], [6.764, 3.677, 23.128], [5.349, 1.932, 22.644], [7.845, 0.2, 19.228], [0.673, 4.287, 18.202], [2.955, 7.177, 24.649], [0.204, 8.927, 20.42], [2.628, 5.427, 22.838], [4.662, 6.905, 19.414], [0.356, 4.788, 15.52], [3.113, 5.813, 14.682], [6.664, 2.058, 18.806], [1.37, 9.292, 18.646], [5.362, 10.254, 17.091], [5.831, 8.643, 15.846], [1.712, 9.471, 16.365], [8.808, 3.128, 17.198], [1.069, 6.096, 14.091], [3.742, 1.838, 13.922], [8.391, 8.625, 14.831], [4.511, 0.753, 18.75], [4.488, 3.917, 19.669], [0.49, 7.54, 15.587], [4.301, 7.086, 15.768], [5.886, 5.78, 16.185], [7.593, 2.484, 13.01], [8.759, 6.244, 16.629], [6.628, 7.102, 21.008], [8.731, 0.247, 15.349], [2.076, 2.855, 15.732], [1.826, 7.523, 12.723], [6.756, 3.556, 16.443], [7.686, 0.49, 11.759], [7.765, 6.744, 14.901]]}, "structure_after_r2SCAN": {"cell_angstrom": [10.5, 10.5, 30.0], "elements": "O O Si Si O O O O O Si O O O Si Si Si O O Si O Si O O Si O Si O Si O O O O O O O Si Si O Si O Si Si Si O O O Si Si O Si O O O O Si O O Si O O O O O O Si O O O O O Si O Hf O O O O Hf Hf Hf O O O O O Hf O Hf O Hf O O O O Hf Hf O O Hf O O O Hf Hf Hf O O O O Hf O O Hf O O Hf Hf O O O O O O O O Hf O Hf O O O O Hf O O O Hf Hf O Hf O O Hf O O O O O O Pa O Eu O Pa O O O O O Pa O Pa O O Eu O O Pa O Pa", "tags": "01011100010100111110101100111011011000000010000101000001101110110101001122121222111121212111222212121112122211222112112212211112111212212221121211111111111111111111111111", "positions_angstrom": [[4.548, 9.423, 6.389], [9.843, 3.407, 9.496], [1.286, 8.733, 8.998], [0.577, 2.394, 9.899], [0.463, 1.343, 11.14], [3.844, 1.959, 11.162], [8.358, 1.677, 8.559], [8.595, 7.397, 7.852], [8.01, 4.345, 7.664], [4.522, 5.612, 10.192], [7.079, 8.586, 5.899], [8.517, 4.132, 11.805], [4.397, 6.359, 8.776], [4.321, 5.8, 7.279], [5.714, 7.67, 12.216], [2.906, 8.729, 12.987], [8.79, 8.879, 10.029], [5.554, 3.282, 12.645], [9.415, 5.441, 11.7], [0.946, 1.65, 8.541], [9.334, 7.489, 9.327], [2.76, 8.645, 8.31], [5.952, 1.526, 9.779], [3.616, 2.017, 15.508], [8.089, 6.135, 5.673], [7.242, 4.876, 6.32], [7.128, 8.468, 11.974], [4.584, 2.424, 9.785], [4.34, 8.6, 12.194], [6.336, 0.711, 5.417], [5.535, 6.473, 11.11], [3.011, 5.683, 10.79], [6.229, 2.314, 7.456], [5.863, 6.966, 13.677], [3.266, 8.614, 14.584], [0.662, 1.818, 6.93], [0.393, 9.435, 6.323], [3.767, 2.085, 8.391], [6.037, 2.273, 5.859], [2.039, 2.406, 6.354], [8.977, 3.139, 8.128], [6.831, 1.205, 8.457], [0.745, 10.298, 11.649], [0.237, 0.528, 6.024], [6.647, 10.227, 7.836], [4.456, 2.57, 5.718], [3.451, 2.866, 6.974], [8.321, 9.536, 11.494], [1.895, 8.942, 5.882], [2.042, 4.508, 11.272], [9.952, 2.892, 6.845], [6.951, 3.549, 5.347], [3.434, 4.455, 7.256], [9.718, 8.455, 5.73], [8.378, 7.651, 6.265], [4.901, 4.039, 9.913], [1.802, 3.419, 10.143], [3.227, 8.516, 6.736], [9.4, 6.267, 13.124], [0.578, 5.061, 11.762], [1.964, 10.08, 12.746], [3.613, 6.975, 6.409], [2.496, 6.681, 17.124], [2.769, 3.848, 12.576], [6.135, 9.835, 6.339], [9.008, 6.284, 10.378], [0.512, 7.299, 9.175], [3.586, 0.483, 16.075], [0.296, 9.447, 7.936], [5.799, 5.492, 6.713], [4.028, 2.744, 12.596], [1.357, 9.529, 10.366], [1.803, 0.119, 22.987], [5.638, 8.873, 22.508], [7.01, 3.53, 20.825], [0.435, 0.123, 24.46], [9.385, 4.842, 20.077], [9.64, 1.869, 24.087], [1.803, 7.119, 22.986], [9.64, 8.868, 24.09], [2.635, 5.48, 19.482], [9.338, 1.919, 13.658], [7.681, 4.323, 14.625], [0.338, 6.981, 18.915], [5.683, 7.122, 24.466], [5.736, 8.624, 20.379], [8.495, 0.119, 24.516], [0.691, 5.434, 20.389], [2.915, 1.869, 22.703], [8.544, 3.314, 19.239], [9.456, 1.578, 19.367], [6.538, 9.128, 18.644], [0.436, 7.122, 24.46], [8.495, 3.62, 24.514], [4.388, 8.868, 24.091], [7.052, 7.119, 22.992], [1.951, 1.83, 18.281], [0.388, 5.375, 22.503], [0.651, 2.602, 16.884], [8.163, 1.87, 22.704], [1.556, -0.022, 20.845], [6.694, 0.15, 20.738], [6.115, 5.331, 20.054], [1.803, 3.619, 22.986], [2.969, 7.378, 19.012], [8.494, 7.118, 24.517], [5.684, 0.121, 24.465], [8.164, 5.37, 22.703], [3.967, 8.663, 17.307], [2.751, 3.476, 19.344], [8.166, 8.869, 22.704], [5.684, 3.621, 24.466], [4.387, 5.369, 24.092], [9.859, 9.625, 12.207], [0.329, 0.669, 16.224], [4.388, 1.868, 24.093], [2.854, 0.273, 19.381], [7.093, 4.681, 18.412], [0.389, 8.874, 22.504], [5.637, 5.374, 22.509], [3.818, 9.05, 20.067], [0.435, 3.621, 24.458], [3.243, 3.62, 24.514], [4.853, 2.788, 16.26], [7.794, 0.098, 17.08], [5.581, 2.003, 20.278], [7.059, 1.755, 14.977], [7.052, 0.118, 22.993], [3.572, 1.857, 20.37], [1.569, 3.662, 20.865], [1.667, 7.285, 20.895], [3.243, 0.119, 24.515], [0.378, 6.066, 17.158], [0.388, 1.874, 22.501], [2.916, 8.87, 22.7], [9.167, 9.233, 19.823], [9.639, 5.369, 24.088], [7.052, 3.62, 22.992], [5.637, 1.875, 22.508], [8.092, 0.176, 19.093], [0.883, 4.255, 18.155], [3.242, 7.119, 24.513], [0.465, 8.874, 20.329], [2.915, 5.37, 22.702], [4.905, 6.842, 19.355], [0.518, 4.747, 15.491], [3.185, 5.77, 14.582], [6.917, 2.03, 18.703], [1.648, 9.224, 18.564], [5.596, 10.089, 16.997], [6.079, 8.341, 15.861], [1.842, 9.435, 16.281], [9.003, 3.118, 17.113], [1.134, 6.018, 14.009], [3.816, 1.829, 13.896], [8.549, 8.611, 14.708], [4.794, 0.632, 18.644], [4.748, 3.868, 19.616], [0.68, 7.448, 15.52], [4.373, 6.944, 15.745], [6.001, 5.624, 16.092], [7.611, 2.559, 12.969], [8.931, 6.276, 16.562], [6.894, 7.057, 20.884], [8.914, 0.268, 15.167], [2.23, 2.789, 15.742], [1.888, 7.487, 12.688], [6.911, 3.538, 16.426], [7.729, 0.508, 11.754], [7.819, 6.774, 14.907]]}, "run_times": ["melt and quench of 2 cells with the learned potential PET-MAD, 64 runs (170 atoms): 2,748 to 5,863 s each on 4 vCPUs (AMD EPYC, Intel Xeon).", "r²SCAN relaxation in VASP, 128 runs (170 atoms): 1,240 to 6,112 s each on 16 vCPUs (AMD EPYC, Intel Xeon).", "HSE06 single point in VASP, 4 runs (170 atoms): 1,778 to 3,280 s each on 16 vCPUs (AMD EPYC)."]}